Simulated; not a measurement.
{"formula": "Nb2VRu3", "space_group": "Pmma", "property": "plasma frequency and Fermi velocity", "method": {"name": "r²SCAN", "program": "The DFT code and BoltzTraP2 26.3.1", "known_error": "In our tests on 28 metals, its plasma frequencies missed the measured ones by 13% in the median and were mostly too high, most of all in the magnets Fe and FeSn, at 1.7 and 2.6 times the measured."}, "notes": ["BoltzTraP2 interpolated the bands from 1344 irreducible k-points. The sums over the Fermi surface are at 300 K, without spin–orbit coupling. The plasma frequency is Drude's, unscreened. All electrons are taken to have one mean free path λ, which isn't calculated. Correlations that make electrons heavier are left out."], "values": {"plasma_frequency_eV": 4.19, "rms_fermi_velocity_1e5_m_per_s": 3.86, "resistivity_times_mean_free_path_1e-16_ohm_m2": 11.4, "lowest_plasma_frequency_eV": 2.04, "highest_plasma_frequency_eV": 4.97, "resistivity_times_mean_free_path_along_best_axis_1e-16_ohm_m2": 8.16, "resistivity_times_mean_free_path_along_worst_axis_1e-16_ohm_m2": 48.7}, "structure": {"cell": {"a": 13.478, "b": 2.988, "c": 4.464}, "sites": [["Nb", "4i", 0.0781, 0, 0.2006], ["V", "2e", 0.25, 0, 0.6951], ["Ru", "2f", 0.25, 0.5, 0.1826], ["Ru", "4j", 0.0998, 0.5, 0.6879]], "relaxed_in": "r²SCAN", "starting_structure": "a calculated one, made by putting other elements into a structure from the Materials Project or the Crystallography Open Database and relaxing it with the learned potential PET-OMat"}, "ground_state": {"method": "r²SCAN", "program": "dft", "energy_above_hull_meV_per_atom": 45, "magnetic_order": "none"}, "notes_on_the_results": {"notes": ["The plasma frequency is 4.97 eV along b, 4.89 along c and 2.04 along a, with a root mean square of 4.19. On their own k-mesh, these sums have 0.68 states per eV and atom at the Fermi level.", "The resistivity times λ is 8.16 × 10⁻¹⁶ Ω m² along b, 8.39 along c and 48.7 along a, with a harmonic mean of 11.4."]}, "run_times": {"this_property": ["r²SCAN single point with band energies, 8 runs (12 atoms, 252 k-points): from 11 s (bands at 90 k-points) to 27 s (bands at 320 k-points) on 16 vCPUs, summing to 2.8 min.", "BoltzTraP2, band interpolation and Boltzmann transport, 4 runs (12 atoms, 18 bands): from 5 s (90 irreducible k-points) to 17 s (1,344 irreducible k-points) on 4 vCPUs (AMD EPYC), summing to 36 s.", "Together these used 47 vCPU-minutes."]}}